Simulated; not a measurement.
{"formula": "Nb3Mn8Rh", "space_group": "P3m1", "property": "electric field gradients and quadrupole couplings", "method": {"name": "r²SCAN", "program": "dft", "known_error": "In our tests on 74 crystals, none a known magnet or with a U, 83 quadrupole couplings lay typically 10% from the measured ones, but small ones can be far off, and in four salts with nearly degenerate d orbitals Fe's Mössbauer splittings were mostly 1.6 to 3 times too large."}, "notes": ["The gradients are for atoms at rest. Vzz is the tensor's principal value of largest size. A coupling is the size of eQVzz/h, for the isotope's tabulated quadrupole moment Q (Stone, IAEA, INDC(NDS)-0833, 2021). A site's number counts its element's sites in the structure's order.", "The remaining notes are on the crystal's structure and ground state.", "r²SCAN can give a metal moments that are too large, or that the real one lacks, and can choose the wrong order.", "r²SCAN's large moments on Mn made several metals' volumes over 5% too large in our tests."], "caution": "Some of these results are doubtful; see the notes after them.", "values": {"sites": {"Nb1": {"Vzz_1e21_V_per_m2": -4.9, "asymmetry": 0.76, "Vzz_axis": "at 47° to its shortest bond (to Mn)", "isotope": "93Nb", "quadrupole_coupling_size_MHz": 37.9, "highest_NQR_line_MHz": 6.01}, "Nb2": {"Vzz_1e21_V_per_m2": 3.4, "asymmetry": 0.9, "Vzz_axis": "at right angles to c", "isotope": "93Nb", "quadrupole_coupling_size_MHz": 26.3, "highest_NQR_line_MHz": 4.08}, "Nb3": {"Vzz_1e21_V_per_m2": -3.52, "asymmetry": 0.89, "Vzz_axis": "at 49° to its shortest bond (to Mn)", "isotope": "93Nb", "quadrupole_coupling_size_MHz": 27.2, "highest_NQR_line_MHz": 4.23}, "Mn1": {"Vzz_1e21_V_per_m2": -3.58, "asymmetry": 0.29, "isotope": "55Mn", "quadrupole_coupling_size_MHz": 28.5, "highest_NQR_line_MHz": 8.42}, "Mn2": {"Vzz_1e21_V_per_m2": -3.51, "asymmetry": 0.58, "isotope": "55Mn", "quadrupole_coupling_size_MHz": 28.0, "highest_NQR_line_MHz": 7.93}, "Mn3": {"Vzz_1e21_V_per_m2": -1.19, "asymmetry": 0.8, "isotope": "55Mn", "quadrupole_coupling_size_MHz": 9.46, "highest_NQR_line_MHz": 2.59}, "Mn4": {"Vzz_1e21_V_per_m2": 2.22, "asymmetry": 0.83, "isotope": "55Mn", "quadrupole_coupling_size_MHz": 17.7, "highest_NQR_line_MHz": 4.81}, "Rh": {"Vzz_1e21_V_per_m2": -1.47, "asymmetry": 0.06}}}, "structure": {"cell": {"a": 5.004, "c": 7.96}, "sites": [["Nb", "1a", 0, 0, 0], ["Nb", "1a", 0, 0, 0.3577], ["Nb", "1b", "1/3", "2/3", 0.5087], ["Mn", "1c", "2/3", "1/3", 0.4319], ["Mn", "1c", "2/3", "1/3", 0.9326], ["Mn", "3d", 0.4942, 0.5058, 0.1809], ["Mn", "3d", 0.8389, 0.1611, 0.6846], ["Rh", "1b", "1/3", "2/3", 0.8663]], "relaxed_in": "r²SCAN", "starting_structure": "a calculated one from the Alexandria database"}, "ground_state": {"method": "r²SCAN", "program": "dft", "energy_above_hull_meV_per_atom": 80, "magnetic_order": "antiferromagnetic"}, "notes_on_the_results": {"notes": ["By Löwdin's projections, Nb1's d orbitals hold 4.51 electrons, and dxy + dx²−y² − (dxz + dyz)/2 − dz² is −0.21, with z along the axis of Vzz; Nb2's d orbitals hold 4.49 electrons, and dxy + dx²−y² − (dxz + dyz)/2 − dz² is +0.07, with z along the axis of Vzz; Nb3's d orbitals hold 4.50 electrons, and dxy + dx²−y² − (dxz + dyz)/2 − dz² is −0.01, with z along the axis of Vzz. These counts move charge from anions to cations, so they compare only between sites with like neighbours, and to about 0.03 electron. A positive imbalance makes Vzz more positive, but uneven p orbitals, which aren't counted, often outweigh it.", "At Mn1, Mn2, Mn3, Mn4 and Rh, a coarser mesh of k-points may change the gradient by up to a quarter, or by 0.04 × 10²¹ V/m² where it is small.", "The gradients are those of the magnetic state, whose order, uneven filling of the orbitals or slight distortion can give a site a gradient or an asymmetry that the structure's symmetry forbids. Where it makes a site's atoms differ, the largest is given. Vzz runs from −1.19 to −1.03 at Mn3 and from +1.68 to +2.22 at Mn4. An NQR line leaves out the hyperfine field of that order, which would split it.", "Where the asymmetry is near 1, Vzz's sign and axis say little.", "The remaining notes are on the crystal's structure and ground state.", "A non-collinear magnetic order, of which none was calculated, is likely to be lower.", "In its magnetic order, a distortion strains the crystal by up to 1.3% and shifts atoms by up to 0.09 Å, which is averaged out in the structure that is given."]}, "run_times": {"this_property": ["r²SCAN single point with electric field gradients, 2 runs (24 atoms, spin-polarised): 3.0 min (280 k-points) and 12 min (540 k-points) on 16 vCPUs (AMD EPYC).", "r²SCAN single point (24 atoms, 280 k-points, spin-polarised): 3.5 min on 16 vCPUs (AMD EPYC).", "Together these used 5.0 vCPU-hours."]}}